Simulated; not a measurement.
{"formula": "InNbO4", "space_group": "P2/c", "property": "the elastic constants, and the bulk, shear and Young's moduli", "method": {"name": "small strains, starting from the crystal as relaxed in optB88-vdW", "program": "VASP 6.6.1", "run_in": "optB88-vdW", "as_run": ["VASP strained the relaxed crystal, in optB88-vdW."], "in_general": "The cell is strained slightly along each independent direction, its atoms are relaxed, and the elastic constants are read from the stresses, in the ground state's own method and magnetic order. The moduli are Hill's means for a dense polycrystal at 0 K. They say how a perfect crystal gives at first, and nothing of when it yields or breaks. Our DFT code, VASP or ABINIT gives the forces and stresses, and our own scripts fit the constants to them. Outside our DFT code they also relax the atoms, and they correct VASP's stress for its cutoff."}, "notes": ["VASP strained the relaxed crystal, in optB88-vdW."], "structure": {"cell": {"a": 4.878, "b": 5.845, "c": 5.19, "beta": 91.03}, "sites": [["In", "2e", 0, 0.1811, 0.25], ["Nb", "2f", 0.5, 0.677, 0.25], ["O", "4g", 0.2414, 0.1189, 0.5989], ["O", "4g", 0.2851, 0.398, 0.0617]], "relaxed_in": "optB88-vdW", "starting_structure": "a measured one from the Crystallography Open Database"}, "values": {"bulk_modulus_in_GPa": 167, "shear_modulus_in_GPa": 63, "Young's_modulus_in_GPa": 168}, "notes_on_the_results": {"notes": ["Elastic constants in GPa (atoms relaxed under strains of about 1%, x along a and y in the plane of a and b): C₁₁ = 242, C₁₂ = 139, C₁₃ = 140, C₂₂ = 230, C₂₃ = 104, C₃₃ = 271, C₄₄ = 67.0, C₅₅ = 85.6, C₆₆ = 56.0, C₁₅ = 1.5, C₂₅ = −8.6, C₃₅ = 17.2, C₄₆ = −12.3.", "A polycrystal, by Hill's mean: bulk modulus 167 GPa, shear modulus 63.2 GPa, Young's modulus 168 GPa, Poisson's ratio 0.33."]}, "run_times": {"this_calculation": ["The learned potential PET-OMat, finite-difference Hessian to precondition DFT's relaxation, 9 runs (12 atoms): 10 to 11 s each on 4 vCPUs (AMD EPYC), summing to 94 s.", "VASP, optB88-vdW relaxation in a fixed cell for the elastic constants, 9 runs (12 atoms, 120 k-points): from 3.3 min (2 steps) to 7.8 min (4 steps) on 16 vCPUs, summing to 50 min.", "Together these used 13 vCPU-hours."]}}